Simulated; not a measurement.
{"formula": "TiVMn", "space_group": "Imma", "property": "optical response and colour of a metal", "method": {"name": "r²SCAN", "program": "dft", "known_error": "In our tests on 21 metals, its reflectance near 633 nm missed the measured one by 4 percentage points in the median, but by 19 to 28 in copper, TiN and AuAl₂, and in an earlier test by 38 in VN."}, "notes": ["The spectrum is that of independent particles, without local fields or spin–orbit coupling. The free electrons' damping isn't calculated, but taken as 0.1 eV. The transitions between bands are smeared by 0.1 eV, and their lifetimes, which would smooth peaks and dips, are left out.", "A reflectance is a flat surface's at normal incidence, and the colour is that of its mirror reflection in daylight. They and ε are means over polarisations. The film is free-standing and has that mean ε, and the sunlight is AM1.5G. The sphere is far smaller than the wavelength, and a value for a range is a mean over photon energy.", "These are the figures of the magnetic order that is given, and can change much with that order. The plasma energy and colour can be far off if the moments are false.", "The lowest plasmon is taken as the first energy at which ε₁ rises through zero with an ε₂ under 2, or under 5 if that zero is sharp. The strongest peak of energy loss can lie far higher. Over 8 eV ε₁ often grazes zero, so the plasmon can be many eV wide, and another zero could have counted. Its energy hasn't been tested against measurement.", "The remaining notes are on the crystal's structure and ground state.", "r²SCAN can give a metal moments that are too large, or that the real one lacks, and can choose the wrong order."], "structure": {"cell": {"a": 5.109, "b": 4.936, "c": 6.844}, "sites": [["Ti", "4e", 0, 0.25, 0.6224], ["V", "4a", 0, 0, 0], ["Mn", "4c", 0.25, 0.25, 0.25]], "relaxed_in": "r²SCAN", "starting_structure": "a calculated one from the Alexandria database"}, "values": {"unscreened_plasma_energy_of_free_electrons_eV": 2.88, "least_unscreened_plasma_energy_over_polarisations_eV": 2.48, "polarisation_of_plasmon_and_onset": "along b", "lowest_plasmon_eV": 11.63, "interband_onset_eV": null, "reflectance_percent": {"450 nm": 52, "550 nm": 58, "633 nm": 61, "650 nm": 61}, "permittivity_at_633_nm": {"ε1": 0.25, "ε2": 33}, "interband_ε2": {"0.5 eV": 47, "0.75 eV": 50, "1 eV": 45, "1.25 eV": 36, "1.5 eV": 38, "2 eV": 31, "3 eV": 20, "5 eV": 9.2}, "colour_CIELAB": {"L*": 81, "a*": 1, "b*": 6, "C*": 6}, "sunlight_absorbed_by_an_opaque_piece_percent": 41, "daylight_through_a_10_nm_film_percent": 17, "width_of_hyperbolic_range_eV": 0.0, "absorption_of_a_small_sphere_in_water_um2_per_um3": {"400 to 700 nm": 11, "700 to 1350 nm": 3.3}, "mean_interband_ε2_from_800_to_2500_nm": 43}, "ground_state": {"method": "r²SCAN", "program": "dft", "energy_above_hull_meV_per_atom": 12, "magnetic_order": "ferrimagnetic"}, "notes_on_the_results": {"notes": ["The free electrons' plasma energy is 2.88 eV (3.0 along a, 3.1 along b and 2.5 along c). The plasmon is given for light polarised along b, where the crystal conducts best. That polarisation's ε₁ first rises through zero at 0.41 eV, but with an ε₂ of 60 that is too damped to count as a plasmon. The lowest zero that is sharp, or has little loss, is the plasmon at 11.63 eV.", "Up to 8 eV, the mean ε₂ of the transitions between bands has a local peak of 24 at 3.6 eV. For light polarised along b, the ε₂ of the transitions between bands is already over 1 at 0.3 eV, the lowest energy that is looked at, so no onset is given. A clear window, in which it stays under 1 just above the plasmon, is looked for only where the plasmon lies under 5 eV.", "At 633 nm, by axis, ε is 0.87 + 30i along a, −0.90 + 32i along b and 0.78 + 36i along c. Depending on the polarisation, it reflects 60% along a, 61% along b and 62% along c, a contrast of 3 points by the unrounded values.", "The absorption of a small sphere of it in water has no strong, clear peak between 0.5 and 5 eV, but rises to 48 μm² per μm³ by 5 eV. The sphere's plasmon needs ε₁ near −3.5 and a small ε₂.", "From 2.38 eV to 2.56 eV, ε₁ is negative for one polarisation and positive for another, and that is the widest of several such stretches. But to count as hyperbolic it has to be larger in size than ε₂ in both, and no such range is 0.05 eV wide. Within that stretch it comes nearest at 2.51 eV, where ε is −1.2 + 17i along a, 1.5 + 23i along b and −0.61 + 22i along c."]}, "run_times": {"this_property": ["r²SCAN single point with independent-particle optics (6 atoms, 10×10×10 k-mesh, 100 bands, k·p interpolation between the k-points, spin-polarised): 2.9 min on 4 vCPUs (AMD EPYC)."]}}